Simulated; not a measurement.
{"formula": "RhZn4", "space_group": "I4/m", "property": "optical response and colour of a metal", "method": {"name": "r²SCAN", "program": "dft", "known_error": "In our tests on 21 metals, its reflectance near 633 nm missed the measured one by 4 percentage points in the median, but by 19 to 28 in copper, TiN and AuAl₂, and in an earlier test by 38 in VN."}, "notes": ["The spectrum is that of independent particles, without local fields or spin–orbit coupling. The free electrons' damping isn't calculated, but taken as 0.1 eV. The transitions between bands are smeared by 0.1 eV, and their lifetimes, which would smooth peaks and dips, are left out.", "A reflectance is a flat surface's at normal incidence, and the colour is that of its mirror reflection in daylight. They and ε are means over polarisations. The film is free-standing and has that mean ε, and the sunlight is AM1.5G. The sphere is far smaller than the wavelength, and a value for a range is a mean over photon energy. The dip is the lowest clear local minimum from 390 to 750 nm, and its place is only rough.", "The lowest plasmon is taken as the first energy at which ε₁ rises through zero with an ε₂ under 2, or under 5 if that zero is sharp. The strongest peak of energy loss can lie far higher. Over 8 eV ε₁ often grazes zero, so the plasmon can be many eV wide, and another zero could have counted. Its energy hasn't been tested against measurement."], "structure": {"cell": {"a": 6.085, "c": 3.677}, "sites": [["Rh", "2a", 0, 0, 0], ["Zn", "8h", 0.2048, 0.3981, 0]], "relaxed_in": "r²SCAN", "starting_structure": "a calculated one from the Alexandria database"}, "values": {"unscreened_plasma_energy_of_free_electrons_eV": 5.97, "least_unscreened_plasma_energy_over_polarisations_eV": 5.91, "polarisation_of_plasmon_and_onset": "none, as they are those of the mean ε", "lowest_plasmon_eV": 14.36, "interband_onset_eV": null, "reflectance_percent": {"450 nm": 50, "550 nm": 55, "633 nm": 58, "650 nm": 58}, "permittivity_at_633_nm": {"ε1": -3.3, "ε2": 21}, "dip_in_reflectance": {"wavelength_nm": 410, "reflectance_percent": 48}, "interband_ε2": {"0.5 eV": 32, "0.75 eV": 39, "1 eV": 22, "1.25 eV": 22, "1.5 eV": 24, "2 eV": 20, "3 eV": 14, "5 eV": 7.9}, "plasmonic_quality_−ε1/ε2_at_633_nm": 0.16, "colour_CIELAB": {"L*": 79, "a*": -1, "b*": 5, "C*": 5}, "sunlight_absorbed_by_an_opaque_piece_percent": 39, "daylight_through_a_10_nm_film_percent": 23, "width_of_hyperbolic_range_eV": 0.0, "absorption_of_a_small_sphere_in_water_um2_per_um3": {"400 to 700 nm": 15, "700 to 1350 nm": 5.6}, "mean_interband_ε2_from_800_to_2500_nm": 28}, "ground_state": {"method": "r²SCAN", "program": "dft", "energy_above_hull_meV_per_atom": 40, "magnetic_order": "none"}, "notes_on_the_results": {"notes": ["The free electrons' plasma energy is 5.97 eV (5.9 across c and 6.1 along c). The mean ε₁ first rises through zero at 2.92 eV, but with an ε₂ of 14 that is too damped to count as a plasmon. The lowest zero that is sharp, or has little loss, is the plasmon at 14.36 eV.", "Up to 8 eV, the mean ε₂ of the transitions between bands has a local peak of 42 at 0.7 eV. It is already over 1 at 0.3 eV, the lowest energy that is looked at, so no onset is given. A clear window, in which it stays under 1 just above the plasmon, is looked for only where the plasmon lies under 5 eV.", "The absorption of a small sphere of it in water has no strong, clear peak between 0.5 and 5 eV, but rises to 68 μm² per μm³ by 5 eV. The sphere's plasmon needs ε₁ near −3.5 and a small ε₂.", "From 1.65 eV to 1.81 eV, ε₁ is negative for one polarisation and positive for another. But to count as hyperbolic it has to be larger in size than ε₂ in both, and no such range is 0.05 eV wide. Within that stretch it comes nearest at 1.72 eV, where ε is −5.1 + 24i across c and 0.57 + 23i along c."]}, "run_times": {"this_property": ["r²SCAN single point with independent-particle optics (5 atoms, 864 k-points, 432-point k-mesh for the optics, 61 bands, k·p interpolation between the k-points): 41 s on 4 vCPUs (AMD EPYC)."]}}